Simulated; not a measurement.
{"formula": "Nd3Ga3Ge2O10S3", "space_group": "P-62c", "property": "relaxed structure and ground state", "method": {"name": "B3LYP", "program": "our DFT code", "in_general": "The crystal is relaxed with density functional theory in our DFT code, a plane-wave PAW code, using B3LYP, a hybrid functional that was fitted to molecules, with a fifth of exact exchange, with spin. DFT starts from a learned potential's guess (PET-MAD or PET-OMat) where that lies near the starting structure, and from the starting structure too where the guess goes far. A few collinear magnetic orders are tried wherever a moment survives, and the relaxation keeps the starting symmetry unless such an order lowers it. All this is at 0 K, for perfectly ordered crystals, without zero-point energy, spin–orbit coupling, a Hubbard U or long-range dispersion forces. Here r²SCAN relaxes each crystal first and searches its magnetic orders. B3LYP then relaxes it again on a coarser k-mesh, and its energy is corrected to the usual mesh by the change that r²SCAN shows between the two. In HSE06, where we tested it, that leaves an error of about 2 meV per atom in an insulator, and up to 20 in a metal. Where both functionals give a crystal no moments and a gap of over 0.15 eV, and r²SCAN shows that the coarser mesh displaces its structure, that is corrected in the same way.", "caveats": ["Holding 4f in the core can leave false steps in formation energy against La and Lu, which keep it in the valence. We haven't measured them in B3LYP. A frozen 4f shell overstates the lanthanides' contraction. In our r²SCAN tests against measured cells, insulators' volumes were typically 2% too large with Pr or Nd and 1 to 2% too small with Dy to Tm, against 0.5% too large with Y, La or Lu.", "The starting structure is from Yan et al., Dalton Transactions, 2025, doi:10.1039/d5dt01100k, with one misprinted coordinate corrected.", "Our PAW files hold the 4f electrons of Nd in the core, as those of a trivalent ion, so its 4f moments and levels are left out unless a method treats that shell by name."]}, "notes": ["Nd is calculated as trivalent, with its 4f electrons held in the core, so their moment and levels are left out. Its PAW file is pslibrary's, regenerated by Quantum ESPRESSO 7.5's atomic code with an added f projector that was set by agreement with VASP.", "Holding 4f in the core can leave false steps in formation energy against La and Lu, which keep it in the valence. We haven't measured them in B3LYP. A frozen 4f shell overstates the lanthanides' contraction. In our r²SCAN tests against measured cells, insulators' volumes were typically 2% too large with Pr or Nd and 1 to 2% too small with Dy to Tm, against 0.5% too large with Y, La or Lu."], "structure": {"cell": {"a": 10.197, "c": 7.434}, "sites": [["Nd", "6h", 0.027, 0.387, 0.25], ["Ga", "6g", 0.8117, 0, 0], ["Ge", "4f", "1/3", "2/3", 0.0089], ["O", "2c", "1/3", "2/3", 0.25], ["O", "6g", 0.1775, 0, 0], ["O", "12i", 0.159, 0.5064, 0.535], ["S", "6h", 0.0233, 0.6968, 0.25]], "relaxed_in": "B3LYP", "starting_structure": "a measured one, from a paper's table", "before_relaxation": {"space_group": "P-62c", "cell": {"a": 10.068, "c": 7.38}, "sites": [["Nd", "6h", 0.0252, 0.3821, 0.25], ["Ga", "6g", 0.8088, 0, 0], ["Ge", "4f", "1/3", "2/3", 0.0101], ["O", "2c", "1/3", "2/3", 0.25], ["O", "6g", 0.1778, 0, 0], ["O", "12i", 0.1594, 0.5029, 0.5357], ["S", "6h", 0.0183, 0.6896, 0.25]]}}, "values": {"volume_Å3_per_atom": 15.94, "density_g_per_cm3": 5.18, "formation_energy_eV_per_atom": -2.321, "band_gap_eV": 4.75, "magnetic_order_without_4f_moments": "none"}, "notes_on_the_results": {"notes": ["Relaxed Nd₃Ga₃Ge₂O₁₀S₃: space group P-62c, 42 atoms in the primitive cell, 15.94 Å³ per atom, 5.18 g/cm³", "Neighbours: Nd has 7 O at 2.36 to 3.00 Å and 2 S at 3.17 and 3.18 Å [1 more S at 3.93 Å]. Ga has 2 O at 1.87 Å (114° apart) and 2 S at 2.27 Å [GaO₂S₂ tetrahedron, angles 103 to 114°]. Ge has 4 O (3 at 1.74 and 1 at 1.79 Å) [GeO₄, with angles of 101 and 117°]. O1 has 2 Ge at 1.79 Å (180° apart) and 3 Nd at 3.00 Å. O2 has 2 Ga at 1.87 Å (126° apart) and 2 Nd at 2.74 Å. O3 has 1 Ge at 1.74 Å and 2 Nd at 2.36 and 2.48 Å. S has 2 Ga at 2.27 Å (110° apart) and 2 Nd at 3.17 and 3.18 Å. The shortest Ga–Ga distance is 3.33 Å, Nd–Ge 3.49 Å, Ge–Ge 3.59 Å, Nd–Ga 3.69 Å and Nd–Nd 3.75 Å.", "Formation energy: −2.321 eV per atom, from double hcp Nd (space group P6_3/mmc), α-Ga (space group Cmce), Ge (space group Fd-3m), O₂ molecules and orthorhombic S₈ (space group Fddd).", "Magnetism: no moments. Nd's 4f moment is left out, since its 4f electrons are held in the core.", "r²SCAN had relaxed the crystal to 15.35 Å³ per atom.", "Band gap (B3LYP): 4.75 eV. Whether it is direct is left open, since the calculated cell is nearly 2 copies of a smaller one, whose bands it folds together. On this structure r²SCAN's gap is 3.64 eV."]}, "run_times": {"this_calculation": ["The learned potential PET-OMat, first guess at the structure, which DFT may not use (42 atoms): 10 s on 4 vCPUs (Intel Xeon).", "Our DFT code, r²SCAN single point, 3 runs (42 atoms): from 15 s (80 k-points) to 22 s (36 k-points, spin-polarised) on 16 vCPUs (AMD EPYC), summing to 53 s.", "Our DFT code, r²SCAN single point (42 atoms, 12 k-points): 14 s on 4 vCPUs (AMD EPYC).", "Our DFT code, r²SCAN relaxation (42 atoms, 36 k-points, 5 steps): 21 s on 16 vCPUs (AMD EPYC).", "Our DFT code, B3LYP relaxation (42 atoms, 12 k-points, 8 steps): 27 min on 16 vCPUs (Intel Xeon).", "Our DFT code, r²SCAN single point with band energies, 2 runs (42 atoms, 3×3×3 k-mesh): 15 s (bands at 12 k-points) and 31 s (bands at 24 k-points) on 16 vCPUs (AMD EPYC).", "Our DFT code, B3LYP single point with band energies (42 atoms, 12 k-points, bands at 1 k-point): 2.3 min on 16 vCPUs (AMD EPYC).", "Together these used 8.4 vCPU-hours."]}}